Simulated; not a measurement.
{"formula": "Li3Tc2O6", "space_group": "C2/m", "property": "orbital make-up of the electronic states", "method": {"name": "r²SCAN, with Löwdin's projections of the states", "program": "our DFT code", "known_error": "In our tests on 61 crystals, our DFT code and VASP agreed within 0.05 eV on a centre and 1 point on a share nine times in ten, but another choice of orbitals often changes a share by 10 to 60% of itself, and typically moves a centre by 0.1 eV, or by 0.3 for an early metal's d and 0.7 for a metal's p."}, "notes": ["Our DFT code projects the states on free atoms' orbitals, made orthogonal by Löwdin's method, and our own script averages over energy, so counts and shares are approximate.", "A shell's centre is the mean energy of the middle 80% of its filled states, over all its element's atoms, and its marks are the means around their 10% and 90% points. Its count includes its share of the bonds, so a formally empty shell has one too.", "What a shell has below the lowest energy that is counted, as in the 2s bands of N, O and F, is left out, so its count can be short.", "Energies are from the valence-band top, and states are counted down to −12 eV. A shell may have gaps between its marks, so its centre is a mean and needn't be a level. Weight in a distant band can pull a mark far out, and the centre too.", "The shares of the highest filled and the lowest empty state are means over any states that are degenerate with them. Those within 0.3 eV can differ, since a flatter band nearby can outweigh that state.", "The rest of the states lies in shells that aren't named, such as most elements' outer s, or in no orbital, as between the atoms. Most metals' empty p shells aren't projected on, so their neighbours' counts and shares take in part of that weight.", "The remaining notes are on the crystal's structure and ground state.", "r²SCAN can choose the wrong magnetic order, or give one to a crystal that really has none."], "caution": "The crystal's structure or ground state is in some doubt; see the notes after the results.", "values": {"filled_shells": {"Tc 4d": {"electrons_per_atom": 4.8, "centre_eV": -4.24, "lower_mark_eV": -6.9, "upper_mark_eV": -0.3}, "O 2p": {"electrons_per_atom": 4.9, "centre_eV": -4.08, "lower_mark_eV": -6.5, "upper_mark_eV": -1.9}}, "shares_within_0.3_eV_of_the_valence_band_top_percent": {"Tc 4d": 59, "O 2p": 39, "the rest": 2}, "shares_within_0.3_eV_of_the_conduction_band_bottom_percent": {"Tc 4d": 54, "O 2p": 43, "the rest": 3}, "shares_of_the_highest_filled_state_percent": {"Tc 4d": 58, "O 2p": 41, "the rest": 2}, "shares_of_the_lowest_empty_state_percent": {"Tc 4d": 55, "O 2p": 42, "the rest": 4}}, "structure": {"cell": {"a": 5.07, "b": 8.565, "c": 5.069, "beta": 105.68}, "sites": [["Li", "2a", 0, 0, 0], ["Li", "4h", 0, 0.1637, 0.5], ["Tc", "4g", 0, 0.356, 0], ["O", "4i", 0.2533, 0, 0.7457], ["O", "8j", 0.2379, 0.1815, 0.2138]], "relaxed_in": "r²SCAN", "starting_structure": "a calculated one from the Open Quantum Materials Database"}, "ground_state": {"method": "r²SCAN", "program": "our DFT code", "energy_above_hull_meV_per_atom": 55, "magnetic_order": "antiferromagnetic"}, "notes_on_the_results": {"notes": ["The remaining notes are on the crystal's structure and ground state.", "In its magnetic order, a distortion strains the crystal by up to 0.3% and shifts atoms by up to 0.04 Å, which is averaged out in the structure that is given.", "Without a U, the gap in r²SCAN of a compound with moments on an open d shell can be several times too narrow."]}, "run_times": {"this_property": ["Our DFT code, r²SCAN single point with density of states (22 atoms, 144 k-points, 924-point k-mesh for the density of states, spin-polarised): 2.2 min on 16 vCPUs (Intel Xeon)."]}}